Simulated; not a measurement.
{"material": "amorphous As₃₅Te₆₅", "nominal_atomic_percent": {"As": 35.0, "Te": 65.0}, "how_its_cells_were_made": "A learned potential (a NEP) cooled 6 melts of about 99 atoms (starting temperature 1200 K) at 0.7 K/ps, under 0.3 GPa, and another, PET-MAD, annealed them. VASP, in r²SCAN+rVV10 without spin, then relaxed each glass's atoms and volume at 0 K. The melts were cooled under a load, which was chosen to bring six trial glasses near their measured densities. So fast a quench leaves more disorder than a real glass has, and the composition may really crystallise or unmix.", "cell": "Number 6 of 6. One cell's values scatter about the glass's.", "atoms_in_the_cell": {"As": 34, "Te": 64}, "structure": {"method": "A learned potential's quench, last relaxed in r²SCAN+rVV10 by our DFT code.", "cubic_cell_side_angstrom": 14.927, "positions_angstrom": {"As": [[7.79, 8.38, 8.23], [11.94, 10.22, 4.53], [3.89, 7.66, 13.31], [2.25, 1.06, 14.7], [3.55, 5.19, 13.14], [9.64, 8.22, 6.57], [6.69, 12.69, 13.27], [13.13, 9.04, 6.37], [11.91, 0.3, 14.39], [3.81, 13.4, 8.53], [12.69, 12.58, 4.74], [11.94, 3.87, 1.3], [10.93, 7.01, 14.29], [14.8, 10.77, 6.95], [1.71, 3.22, 5.04], [0.16, 14.49, 6.91], [13.79, 0.57, 12.77], [13.93, 3.62, 7.29], [13.32, 12.73, 7.14], [13.45, 11.56, 12.96], [5.68, 12.05, 9.5], [8.88, 13.92, 10.48], [2.31, 6.78, 3.37], [10.22, 2.14, 1.74], [4.26, 12.8, 13.98], [5.36, 9.12, 5.05], [5.85, 3.63, 4.86], [11.35, 9.13, 8.07], [14.77, 4.02, 9.53], [5.25, 8.26, 11.28], [13.27, 7.49, 13.55], [6.81, 14.26, 7.13], [11.12, 1.36, 3.9], [2.92, 11.68, 6.99]], "Te": [[1.88, 13.41, 10.33], [12.73, 3.93, 11.3], [11.45, 4.76, 7.47], [2.28, 5.73, 5.78], [0.13, 12.36, 3.63], [0.01, 6.62, 9.3], [12.14, 13.24, 1.23], [9.73, 2.66, 5.76], [9.68, 1.18, 11.91], [4.46, 10.63, 0.5], [14.68, 7.79, 3.11], [13.6, 1.83, 0.83], [7.43, 9.44, 13.73], [13.3, 3.71, 3.94], [3.85, 1.46, 12.59], [13.18, 1.14, 7.86], [0.97, 4.51, 13.06], [8.71, 6.26, 9.34], [0.54, 10.13, 9.4], [10.63, 2.95, 9.69], [9.63, 10.71, 5.7], [6.27, 14.3, 11.1], [8.07, 14.17, 0.0], [10.58, 4.46, 13.85], [9.95, 11.7, 0.5], [0.16, 0.1, 4.27], [1.92, 1.21, 10.6], [9.62, 8.75, 12.06], [6.54, 1.79, 14.59], [3.72, 7.02, 9.47], [1.2, 3.87, 2.52], [13.11, 10.01, 10.86], [13.29, 6.33, 5.0], [5.17, 5.44, 3.0], [11.12, 7.02, 1.97], [7.41, 2.79, 12.13], [12.74, 14.02, 10.81], [11.04, 12.58, 12.61], [4.27, 4.63, 10.71], [0.69, 13.97, 13.96], [9.08, 4.98, 4.38], [2.9, 9.26, 4.19], [6.23, 11.53, 4.41], [7.08, 0.28, 4.65], [8.57, 8.04, 2.49], [9.28, 14.62, 7.99], [1.61, 8.77, 12.75], [14.79, 5.98, 0.2], [12.07, 6.88, 9.46], [5.56, 1.28, 8.35], [4.14, 10.67, 11.17], [13.25, 9.73, 14.91], [1.7, 10.14, 0.26], [3.79, 12.73, 4.71], [3.79, 3.7, 1.41], [5.23, 5.05, 6.99], [8.64, 10.28, 9.96], [3.92, 1.87, 4.7], [7.13, 7.17, 0.34], [7.24, 3.57, 8.38], [4.7, 9.81, 7.53], [3.92, 14.44, 1.08], [9.46, 14.14, 3.87], [8.08, 3.55, 2.17]]}}, "density": {"method": "The volume that VASP's r²SCAN+rVV10 gave after the learned potential's quench.", "known_error": "It was about 4% under the measured density in 32 chalcogenide glasses and films.", "g_per_cm3": 5.35}, "thermal_conductivity": {"method": "Calculated by the harmonic theory of Allen and Feldman, in r²SCAN+rVV10 without spin, by our plane-wave PAW DFT code. That relaxed the cell's atoms again at its volume, to 0.003 eV/Å, and found its force constants by perturbation theory, at 300 eV and Γ. They were interpolated to 4×4×4 wavevectors, with the long-ranged forces of the Born charges. A mode's diffusivity sums its couplings to the others by the heat flux, and we gave that sum's delta function a Gaussian's standard deviation of 0.29 meV, which is four spacings of the lower half of the modes. The modes have Bose–Einstein statistics, and the structure is frozen at every temperature. Anharmonicity, the long free paths of sound waves, any electrons' heat and a film's interfaces are left out.", "known_error": "It usually reads low, and it failed its check on changes. For about 35 chalcogenide glasses and films at room temperature, it gave a median of about 0.75 of the measured value, and 0.6 to 1.15 for eight in ten. Most bulk selenides read about 0.7, as did Ge₂Sb₂Te₅, the best-measured film, while one laboratory's films and two Te-rich glasses mostly read high. It followed the changes among bulk Ge–Ga–Se glasses, but among like tellurides it did worse than assuming none. Other temperatures are unchecked, and many such glasses soften or crystallise below 600 K.", "cautions": ["Some of these results are doubtful; see the notes after them."], "at_300_k_w_per_m_k": 0.118, "along_x_y_and_z_at_300_k_w_per_m_k": [0.112, 0.127, 0.115], "by_temperature_w_per_m_k": {"100 K": 0.112, "150 K": 0.115, "200 K": 0.117, "250 K": 0.117, "300 K": 0.118, "400 K": 0.118, "500 K": 0.118, "600 K": 0.118}, "notes_on_the_results": {"cautions": ["In this cell, some interpolated modes away from Γ are imaginary, and are left out."]}}, "dielectric_response": {"method": "Perturbation theory in r²SCAN+rVV10 by our DFT code, on one shifted k-point, with the ions' part from the harmonic modes at Γ. One soft mode can dominate that part in a cell.", "known_error": "These weren't checked against measurements, and defect levels in a quenched cell's gap can inflate them. In 99 chalcogenide cells the electronic constant was a median 6% above that of a method in VASP, and the static one 9%. In this cell, the program warned that the k-points may be too few for this response.", "electronic_dielectric_constant": 15.8, "static_dielectric_constant": 26.5, "mean_born_charges_e": {"As": 0.76, "Te": -0.41}}, "run_times": ["r²SCAN+rVV10 relaxation, perturbation theory with a field and Allen–Feldman sums in our DFT code (98 atoms): 3,048 s on 16 vCPUs (AMD EPYC)."]}